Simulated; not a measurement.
{"material": "amorphous Hf₉₄Nb₆ oxide", "family": "optical oxide films and glasses", "design": {"base": "Hf", "second": "Nb", "second_percent": 6, "third": null, "third_percent": 0, "fourth": null, "fourth_percent": 0}, "nominal_atomic_percent": {"Hf": 31.02, "Nb": 1.98, "O": 67.0}, "method": "One cell of this glass, which learned potentials quenched from the melt and DFT then relaxed. One cell's values scatter about the glass's. Springs kept the hot anions from pairing. So fast a quench leaves more disorder than a real glass has, and the composition may really crystallise or unmix. VASP then calculated the cells in r²SCAN+rVV10 at one k-point, without spin. A cell counts as relaxed if no force is over 0.15 eV/Å. A learned potential proposes how the ions follow a strain or a field, and directions in which it slides are pinned. That can leave one cell's modulus a fifth too high. The moduli are Voigt's averages, an upper bound. Neighbours are counted within 1.32 times the cation's usual distance to its three nearest anions, and their means are over the cations. The mean bond length averages each kind of bond's median. The formation energy is from the elements' crystals and molecules, whose runs had their own cutoff and k-meshes, with no correction. The electrons' responses are plain r²SCAN's. The spectrum is of independent electrons on a finer mesh, with the empty bands raised by HSE06's shift. Tauc's line is fitted where α is 30,000 to 200,000 per cm, and no gap is given where it ends well below the cells' lowest transitions. The index is at 633 nm, from ε∞ in a finite field, with that spectrum's dispersion.", "check_against_measurements": {"summary": "Against measurements on dense films and bulk glasses of oxides and oxynitrides, this method's mean error, and its root-mean-square error in a change, were: density 1% low and 5% (45 cases); Young's modulus 18% low and 21% (29 cases); index 1% high and 3% (34 cases); dielectric constant κ 3% low and 37% (76 cases); Tauc gap 13% low and 23% (31 cases, and 1 with no value). Over amorphous materials of all sorts, they were 1% high and 2% for 50 bond lengths, and 1% high and 13% for 53 coordination numbers. No formation energy or thermal conductivity was compared.", "properties": {"density": {"bar": "met", "least_change_taken_as_resolved": "12%"}, "Young's modulus": {"bar": "missed, with an error in a change of 21% (23% among films), against a bar of 11% and 64% for predicting no change", "least_change_taken_as_resolved": "26%"}, "refractive index": {"bar": "missed, with an error in a change of 4.1% among films, against a bar of 3.5% and 19% for predicting no change", "least_change_taken_as_resolved": "7%"}, "dielectric constant κ": {"bar": "missed, with an error in a change of 37% (45% among films), against a bar of 15% and 90% for predicting no change", "least_change_taken_as_resolved": "57%"}, "Tauc gap": {"bar": "missed, with an error in a change of 23%, against a bar of 9% and 39% for predicting no change", "least_change_taken_as_resolved": "26%"}, "mean bond length": {"bar": "missed, with an error in a change of 2.7% among films, against a bar of 2% and 22% for predicting no change", "least_change_taken_as_resolved": "4%"}, "mean coordination number": {"bar": "missed, with an error in a change of 13% (15% among films), against a bar of 10% and 69% for predicting no change", "least_change_taken_as_resolved": "17%"}}}, "atoms_in_the_cell": {"Hf": 31, "Nb": 2, "O": 67}, "density_g_per_cm3": 9.566, "youngs_modulus_gpa": 172.714, "mean_coordination": 6.909, "mean_bond_length_angstrom": 2.124, "formation_energy_ev_per_atom": -3.682, "static_dielectric_constant": 20.78, "refractive_index": 2.154, "tauc_gap_ev": 4.617, "bulk_modulus_gpa": 165.879, "shear_modulus_gpa": 65.103, "electronic_dielectric_constant": 4.495, "hse06_gap_between_levels_at_gamma_ev": 4.272, "failures": [], "structure_from_the_learned_potential": {"cubic_cell_side_angstrom": 10.613, "positions_angstrom": {"Hf": [[5.164, 6.318, 7.326], [2.299, 8.114, 7.392], [10.612, 5.79, 9.92], [7.727, 4.72, 5.597], [4.416, 1.915, 1.497], [1.772, 3.981, 1.687], [5.452, 9.624, 7.131], [10.07, 8.328, 4.447], [2.212, 6.196, 4.6], [5.561, 5.432, 3.176], [4.396, 9.153, 3.221], [9.096, 10.079, 1.905], [7.597, 4.52, 9.111], [10.465, 3.463, 6.835], [10.277, 1.973, 10.076], [1.528, 0.514, 1.979], [6.031, 1.555, 4.388], [9.729, 5.133, 3.221], [2.702, 0.808, 8.331], [4.096, 9.394, 10.491], [1.675, 7.716, 1.805], [5.462, 2.402, 7.456], [0.141, 9.123, 9.526], [2.761, 3.07, 4.782], [3.874, 5.697, 0.18], [9.423, 1.904, 4.298], [2.376, 4.19, 8.327], [9.237, 10.369, 7.006], [7.07, 7.874, 4.778], [7.314, 0.47, 9.79], [7.515, 2.784, 1.716]], "Nb": [[7.569, 7.999, 9.048], [1.576, 0.178, 5.565]], "O": [[8.469, 9.029, 5.691], [8.723, 4.46, 7.303], [0.854, 2.022, 4.992], [7.788, 0.916, 3.28], [0.71, 10.169, 7.443], [9.731, 4.042, 5.016], [1.852, 4.773, 10.2], [2.553, 5.872, 1.792], [6.143, 1.391, 0.635], [9.359, 1.734, 6.494], [1.092, 2.314, 8.489], [7.015, 2.292, 8.758], [2.636, 2.263, 2.794], [0.488, 4.939, 8.082], [4.279, 8.119, 8.062], [8.344, 8.677, 3.173], [8.462, 9.271, 0.01], [0.453, 6.755, 3.434], [10.327, 10.374, 5.087], [1.033, 2.29, 0.839], [8.836, 6.546, 4.858], [2.255, 9.619, 9.256], [9.505, 3.754, 9.721], [1.127, 7.929, 5.667], [6.38, 6.341, 9.056], [0.283, 10.508, 0.429], [4.719, 0.375, 8.541], [1.894, 4.205, 6.245], [3.738, 2.686, 8.464], [2.711, 9.453, 1.67], [2.357, 10.422, 3.974], [3.758, 4.9, 4.115], [4.715, 0.644, 3.188], [6.172, 4.362, 7.347], [4.708, 2.814, 5.436], [8.684, 6.364, 9.611], [5.771, 3.049, 2.8], [5.417, 5.819, 1.304], [9.26, 8.512, 8.224], [8.621, 1.33, 0.642], [9.404, 0.507, 8.973], [3.291, 0.792, 0.249], [3.726, 3.692, 0.899], [0.24, 9.124, 2.639], [2.97, 7.702, 3.575], [3.115, 9.89, 6.657], [0.252, 7.641, 0.355], [9.266, 3.188, 2.676], [3.926, 5.398, 8.721], [7.141, 4.054, 0.339], [6.018, 0.849, 6.281], [5.225, 9.343, 1.483], [0.99, 7.367, 8.674], [3.244, 7.59, 0.123], [7.576, 5.03, 3.289], [7.342, 10.116, 7.947], [6.65, 7.833, 7.106], [7.493, 2.849, 5.007], [6.096, 9.084, 9.716], [10.54, 5.092, 1.333], [5.689, 7.458, 3.326], [1.277, 4.398, 3.653], [3.275, 6.572, 6.353], [2.68, 1.584, 6.392], [5.515, 9.25, 5.077], [10.337, 0.894, 2.78], [6.139, 6.022, 5.386]]}}, "structure_relaxed_by_dft": {"cubic_cell_side_angstrom": 10.564, "positions_angstrom": {"Hf": [[5.128, 6.287, 7.273], [2.28, 8.086, 7.378], [10.562, 5.77, 9.88], [7.684, 4.687, 5.569], [4.394, 1.905, 1.48], [1.758, 3.963, 1.684], [5.406, 9.578, 7.075], [10.023, 8.299, 4.422], [2.193, 6.157, 4.578], [5.525, 5.377, 3.154], [4.373, 9.111, 3.184], [9.064, 10.04, 1.883], [7.557, 4.502, 9.062], [10.42, 3.45, 6.816], [10.219, 1.957, 10.036], [1.523, 0.514, 1.977], [6.005, 1.502, 4.369], [9.683, 5.11, 3.214], [2.702, 0.83, 8.341], [4.074, 9.337, 10.414], [1.671, 7.68, 1.796], [5.436, 2.397, 7.415], [0.118, 9.086, 9.481], [2.75, 3.041, 4.765], [3.859, 5.67, 0.182], [9.384, 1.894, 4.288], [2.361, 4.174, 8.298], [9.179, 10.315, 6.969], [7.03, 7.829, 4.729], [7.267, 0.472, 9.735], [7.482, 2.771, 1.722]], "Nb": [[7.532, 7.962, 9.006], [1.575, 0.159, 5.563]], "O": [[8.414, 8.997, 5.646], [8.678, 4.441, 7.272], [0.853, 2.006, 5.008], [7.751, 0.9, 3.252], [0.71, 10.092, 7.401], [9.68, 4.019, 5.002], [1.849, 4.764, 10.166], [2.552, 5.842, 1.814], [6.118, 1.388, 0.63], [9.305, 1.729, 6.479], [1.086, 2.308, 8.452], [6.998, 2.282, 8.714], [2.619, 2.246, 2.782], [0.482, 4.935, 8.046], [4.252, 8.082, 8.062], [8.317, 8.627, 3.14], [8.423, 9.215, 10.55], [0.451, 6.725, 3.423], [10.268, 10.343, 5.055], [1.031, 2.277, 0.826], [8.782, 6.513, 4.831], [2.231, 9.571, 9.214], [9.468, 3.74, 9.673], [1.12, 7.932, 5.643], [6.349, 6.314, 8.994], [0.267, 10.462, 0.435], [4.721, 0.368, 8.519], [1.893, 4.196, 6.219], [3.737, 2.687, 8.455], [2.715, 9.421, 1.657], [2.365, 10.367, 3.972], [3.729, 4.856, 4.094], [4.679, 0.643, 3.151], [6.136, 4.346, 7.303], [4.7, 2.79, 5.406], [8.638, 6.331, 9.578], [5.726, 3.036, 2.791], [5.413, 5.804, 1.285], [9.214, 8.451, 8.155], [8.578, 1.316, 0.642], [9.368, 0.478, 8.928], [3.266, 0.802, 0.202], [3.709, 3.681, 0.893], [0.263, 9.095, 2.639], [2.953, 7.67, 3.562], [3.125, 9.847, 6.636], [0.236, 7.619, 0.365], [9.241, 3.168, 2.662], [3.914, 5.373, 8.681], [7.105, 4.028, 0.335], [6.024, 0.844, 6.273], [5.217, 9.31, 1.447], [0.969, 7.326, 8.642], [3.196, 7.551, 0.126], [7.538, 4.983, 3.266], [7.3, 10.047, 7.911], [6.589, 7.8, 7.03], [7.453, 2.817, 4.971], [6.065, 9.027, 9.669], [10.493, 5.071, 1.331], [5.648, 7.419, 3.3], [1.26, 4.367, 3.65], [3.257, 6.551, 6.324], [2.695, 1.58, 6.385], [5.501, 9.264, 5.01], [10.295, 0.896, 2.771], [6.088, 5.974, 5.334]]}}, "run_times": ["melt and quench on the learned potential PET-MAD-S 1.6, 4 runs (100 atoms): 3,300 to 4,284 s each on 4 vCPUs (Intel Xeon).", "r²SCAN+rVV10 relaxation in VASP, 6 runs (100 atoms): 268 to 524 s each on 16 vCPUs (AMD EPYC, Intel Xeon).", "r²SCAN response to a field in VASP, 4 runs (100 atoms): 1,040 to 2,242 s each on 16 vCPUs (AMD EPYC, Intel Xeon).", "r²SCAN+rVV10 force constants in VASP, 4 runs (100 atoms): 522 to 935 s each on 16 vCPUs (AMD EPYC, Intel Xeon).", "r²SCAN+rVV10 elastic constants in VASP, 6 runs (100 atoms): 905 to 1,757 s each on 16 vCPUs (AMD EPYC, Intel Xeon).", "HSE06 levels in VASP, 4 runs (100 atoms): 203 to 335 s each on 16 vCPUs (AMD EPYC, Intel Xeon).", "r²SCAN optical spectrum in VASP, 4 runs (100 atoms): 559 to 708 s each on 16 vCPUs (AMD EPYC, Intel Xeon).", "melt and quench on the learned potential PET-MAD-S 1.6 (with VASP's single points, to correct its pressure), 2 runs (100 atoms): 9,085 to 9,542 s each on 4 vCPUs (AMD EPYC)."]}